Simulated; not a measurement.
{"formula": "CaOs4Si2", "space_group": "Cmmm", "property": "electric field gradients and quadrupole couplings", "method": {"name": "r²SCAN", "program": "dft", "known_error": "These runs use's own PAW data, which differ from the ground state's."}, "notes": ["The gradients are for atoms at rest. Vzz is the tensor's principal value of largest size. A coupling is the size of eQVzz/h, for the isotope's tabulated quadrupole moment Q (Stone, IAEA, INDC(NDS)-0833, 2021). A site's number counts its element's sites in the structure's order.", "Spin–orbit coupling is left out, which can move the gradients at and beside Os. In our tests it moved some heavy elements' by next to nothing, and Bi's in Bi₂Se₃ by over half."], "caution": "Some of these results are doubtful; see the notes after them.", "structure": {"cell": {"a": 3.977, "b": 14.144, "c": 3.952}, "sites": [["Ca", "2a", 0, 0, 0], ["Os", "4i", 0, 0.3083, 0], ["Os", "4j", 0, 0.1877, 0.5], ["Si", "4j", 0, 0.4142, 0.5]], "relaxed_in": "r²SCAN", "starting_structure": "a calculated one from the Alexandria database"}, "values": {"sites": {"Ca": {"Vzz_1e21_V_per_m2": -2.25, "asymmetry": 0.08, "isotope": "43Ca", "quadrupole_coupling_size_MHz": 2.22, "highest_NQR_line_MHz": 0.476}, "Os1": {"Vzz_1e21_V_per_m2": 7.05, "asymmetry": 0.33, "Vzz_axis": "along a", "isotope": "189Os", "quadrupole_coupling_size_MHz": 147, "highest_NQR_line_MHz": 74.6}, "Os2": {"Vzz_1e21_V_per_m2": 8.04, "asymmetry": 0.73, "Vzz_axis": "along c", "isotope": "189Os", "quadrupole_coupling_size_MHz": 167, "highest_NQR_line_MHz": 90.6}, "Si": {"Vzz_1e21_V_per_m2": -0.36, "asymmetry": 0.34}}}, "ground_state": {"method": "r²SCAN", "program": "dft", "energy_above_hull_meV_per_atom": 0, "magnetic_order": "none"}, "notes_on_the_results": {"notes": ["By Löwdin's projections in the DFT code, Os1's d orbitals hold 6.93 electrons, and dxy + dx²−y² − (dxz + dyz)/2 − dz² is +0.08, with z along the axis of Vzz; Os2's d orbitals hold 7.01 electrons, and dxy + dx²−y² − (dxz + dyz)/2 − dz² is +0.08, with z along the axis of Vzz. These counts move charge from anions to cations, so they compare only between sites with like neighbours, and to about 0.03 electron. A positive imbalance makes Vzz more positive, but uneven p orbitals, which aren't counted, often outweigh it.", "At Ca and Si, a coarser mesh of k-points may change the gradient by up to a quarter, or by 0.04 × 10²¹ V/m² where it is small.", "We haven't compared a gradient at Os1 and Os2 with measurement, so the known error doesn't cover it."]}, "run_times": {"this_property": ["r²SCAN single point with electric field gradients (7 atoms, 3,528 k-points): 90 s on 4 vCPUs (Intel Xeon).", "r²SCAN single point with electric field gradients on a coarser k-mesh as a check (7 atoms, 1,728 k-points): 55 s on 4 vCPUs (Intel Xeon).", "r²SCAN single point (7 atoms, 800 k-points): 35 s on 4 vCPUs (Intel Xeon).", "Together these used 12 vCPU-minutes."]}}